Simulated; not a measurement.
{"formula": "SrCr2P2", "space_group": "I4/mmm", "property": "magnetic ground state among collinear orders", "method": {"name": "r²SCAN", "program": "dft", "known_error": "On metals of V to Ni other than oxides and halides in our tests, it told rightly whether a magnet has a net moment or is an antiferromagnet in 82 of 96, made strong magnets' net moments 14% too large on average, and gave moments to 13 of 22 that have no magnetic order. Its competing phases and elements may have used any of our builds. Put on one zero, their energies agreed within 0.13 meV per atom in nine of ten, but about one magnetic run in fifty ended in another state."}, "notes": ["The moments are spins alone, and a site's is that within a sphere whose radius is about 0.4 of its atom's shortest bond.", "Plain r²SCAN's moments in the antiferromagnetic metals that we tested were about right where the measured ones are large, but 1 to 2 μB too high where those are about 2 μB or less. Plain r²SCAN also gives moments, small or large, to many metals that have no magnetic order.", "r²SCAN's large moments on Cr made several metals' volumes over 5% too large in our tests."], "caution": "Some of these results are doubtful; see the notes after them.", "values": {"magnetic_order": "antiferromagnetic", "kind_of_order_is_decided_in_this_method": true, "net_moment_μB_per_formula_unit": 0.0, "site_moments_μB": {"Cr": [2.73, -2.73]}, "list_of_orders": [{"order": "the ground state's order (spins opposed in all of the Cr–Cr pairs at 2.81 Å and none at 5.97 Å)", "energy_meV_per_magnetic_atom": -88}, {"order": "spins opposed in all of the Cr–Cr pairs at 2.81 Å and half at 5.97 Å", "energy_meV_per_magnetic_atom": -73}, {"order": "spins opposed in all of the Cr–Cr pairs at 2.81 Å and all at 5.97 Å", "energy_meV_per_magnetic_atom": -55}, {"order": "spins opposed in none of the Cr–Cr pairs at 2.81 Å and all at 5.97 Å", "energy_meV_per_magnetic_atom": -11.1}, {"order": "parallel spins", "energy_meV_per_magnetic_atom": 0}]}, "structure": {"cell": {"a": 3.957, "c": 12.054}, "sites": [["Sr", "2a", 0, 0, 0], ["Cr", "4d", 0, 0.5, 0.25], ["P", "4e", 0, 0, 0.3611]], "relaxed_in": "r²SCAN", "starting_structure": "a calculated one, made by putting other elements into a structure from the Materials Project or the Crystallography Open Database and relaxing it with the learned potential PET-OMat"}, "ground_state": {"method": "r²SCAN", "program": "dft", "energy_above_hull_meV_per_atom": 0}, "notes_on_the_results": {"notes": ["By their coarse meshes of k-points, the list's energies can be several meV off.", "Spins are opposed in all of the Cr–Cr pairs at 2.80 Å and in none at 3.96 Å. The spins form alternating (100) layers, 2.0 Å apart.", "This is the lowest state found from 11 collinear starts. The list's distances and energies, per Cr, are from rougher runs with fewer k-points, on the structure relaxed from parallel spins. With the two compared states relaxed and with the full k-points, this state lies 136 meV per Cr below parallel spins. The list leaves out further states, from +62 up."]}}